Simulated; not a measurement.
{"formula": "Pd4GaAl3", "space_group": "R-3m", "property": "electric field gradients and quadrupole couplings", "method": {"name": "r²SCAN", "program": "our DFT code", "known_error": "In our tests on 74 crystals, 83 quadrupole couplings of various elements lay typically 10% from the measured ones, and within 25% four times in five, though small ones can be far off."}, "notes": ["The gradients are for atoms at rest. Vzz is the tensor's principal value of largest size. A coupling is the size of eQVzz/h, for the isotope's tabulated quadrupole moment Q (Stone, IAEA, INDC(NDS)-0833, 2021). A site's number counts its element's sites in the structure's order."], "caution": "Some of these results are doubtful; see the notes after them.", "structure": {"cell": {"a": 4.319, "c": 21.175}, "sites": [["Pd", "6c", 0, 0, 0.1257], ["Pd", "6c", 0, 0, 0.3758], ["Ga", "3a", 0, 0, 0], ["Al", "3b", 0, 0, 0.5], ["Al", "6c", 0, 0, 0.2495]], "relaxed_in": "r²SCAN", "starting_structure": "a calculated one from the Alexandria database"}, "values": {"sites": {"Pd1": {"Vzz_1e21_V_per_m2": 0.06, "asymmetry": 0.0, "isotope": "105Pd", "quadrupole_coupling_size_MHz": 0.995, "highest_NQR_line_MHz": 0.298}, "Pd2": {"Vzz_1e21_V_per_m2": 0.03}, "Ga": {"Vzz_1e21_V_per_m2": 0.24, "asymmetry": 0.0, "isotope": "69Ga", "quadrupole_coupling_size_MHz": 0.989, "highest_NQR_line_MHz": 0.495}, "Al1": {"Vzz_1e21_V_per_m2": -0.08, "asymmetry": 0.0, "Vzz_axis": "along c (towards a neighbouring Pd)", "isotope": "27Al", "quadrupole_coupling_size_MHz": 0.271, "highest_NQR_line_MHz": 0.081}, "Al2": {"Vzz_1e21_V_per_m2": 0.03}}}, "ground_state": {"method": "r²SCAN", "program": "our DFT code", "energy_above_hull_meV_per_atom": 51, "magnetic_order": "none"}, "notes_on_the_results": {"notes": ["By Löwdin's projections, Al1's p orbital along the axis of Vzz holds 0.76 electrons, and the two across it 0.76 each on average; Al2's p orbital along the axis of Vzz holds 0.74 electrons, and the two across it 0.74 each on average. These counts move charge from anions to cations, so they compare only between sites with like neighbours, and to about 0.03 electron. In our tests an imbalance of under 0.2 electron followed the gradient poorly.", "The gradient at Pd1 and Pd2 is what is left of large parts that cancel. In our repeats of gradients over 0.3 × 10²¹ V/m² that passed our other checks, our DFT code's and VASP's sizes differed by over a quarter at 3 of 36 sites of Pd and 12 of 55 of Pt.", "At Pd1, Pd2 and Ga, a coarser mesh of k-points may change the gradient by up to a quarter, or by 0.04 × 10²¹ V/m² where it is small.", "At Pd2 the asymmetry comes out as 0.00, and 105Pd's coupling and highest NQR line as 0.423 and 0.127 MHz. Only Vzz is given as a value, and it shows only that the gradient is near zero, since in a metal so small a one may be mostly the k-mesh's noise.", "At Al2 the asymmetry comes out as 0.00, with Vzz along c (towards a neighbouring Pd), and 27Al's coupling and highest NQR line as 0.11 and 0.033 MHz. Only Vzz is given as a value, and it shows only that the gradient is near zero, since in a metal so small a one may be mostly the k-mesh's noise.", "The remaining notes are on the crystal's structure and ground state.", "Another structure of this formula, one from OQMD in space group R3, lies 49 meV per atom below the crystal."]}, "run_times": {"this_property": ["Our DFT code, r²SCAN single point with electric field gradients (8 atoms, 4,000 k-points): 33 s on 16 vCPUs (Intel Xeon).", "Our DFT code, r²SCAN single point with electric field gradients (8 atoms, 1,728 k-points): 44 s on 4 vCPUs (Intel Xeon).", "Our DFT code, r²SCAN single point (8 atoms, 864 k-points): 25 s on 4 vCPUs (Intel Xeon).", "Together these used 13 vCPU-minutes."]}}